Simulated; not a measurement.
{"formula": "Cs4PtP2", "space_group": "R-3m", "property": "altermagnetism and spin splitting", "method": {"name": "r²SCAN+rVV10", "program": "dft", "known_error": "Its classing of a given order agreed with a second analysis for all 137 antiferromagnets in our tests, so it is as sure as the calculated order and structure."}, "notes": ["These values belong to the calculated collinear order, which may well not be the real one, and another order would have others.", "The values leave out spin–orbit coupling.", "The remaining notes are on the crystal's structure and ground state.", "A non-collinear magnetic order, of which none was calculated, may be lower.", "Without a U, the gap in r²SCAN+rVV10 of a compound with moments on an open d shell can be several times too narrow.", "The magnetic orders were compared without spin–orbit coupling, which is strong on Pt, and can change which is lowest.", "r²SCAN+rVV10 can choose the wrong magnetic order, or give one to a crystal that really has none."], "caution": "The crystal's structure or ground state is in some doubt; see the notes after the results.", "values": {"is_altermagnet": false, "largest_spin_moment_within_a_sphere_μB": 0.46}, "structure": {"cell": {"a": 6.036, "c": 27.31}, "sites": [["Cs", "6c", 0, 0, 0.2124], ["Cs", "6c", 0, 0, 0.3714], ["Pt", "3a", 0, 0, 0], ["P", "6c", 0, 0, 0.0822]], "relaxed_in": "r²SCAN+rVV10", "starting_structure": "a calculated one, made by putting other elements into a structure from the Materials Project or the Crystallography Open Database and relaxing it with the learned potential PET-OMat"}, "ground_state": {"method": "r²SCAN+rVV10", "program": "dft", "energy_above_hull_meV_per_atom": 21, "magnetic_order": "antiferromagnetic"}, "notes_on_the_results": {"notes": ["In the calculated order, spins are opposed in 2/3 of the Pt–Pt pairs at 6.04 Å. The real crystal's pattern can be another.", "It isn't an altermagnet, since a translation takes one spin's atoms to the other's, which makes the two spins' bands the same at every k-point. None of the orders that were searched is one.", "The remaining notes are on the crystal's structure and ground state.", "In its magnetic order, a distortion strains the crystal by up to 0.2%, which is averaged out in the structure that is given."]}}